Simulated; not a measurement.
{"material": "amorphous SiO₂/largely crystalline HfO₂ with an oxide layer of 50% Al and 50% Lu", "family": "dipole layers between amorphous silica and largely crystalline hafnia", "design": {"dopant": "Al", "codopant": "Lu", "share": 50}, "added_cations_1e14_per_cm2": {"Al": 3.63, "Lu": 3.63}, "method": "Learned potentials made this structure. NEP89 quenched the two films, and PET-MAD relaxed them, and then, with every mass set to 25 u, melted the middle of the stack at 5000 K, held it at 3200 K for 4.5 ps, cooled it to 1400 K in 9 ps and then to 100 K, and relaxed it. r²SCAN at 500 eV (PAW, Γ point, dipole correction) then relaxed it for up to 12 steps, towards 0.12 eV/Å. Atoms tagged 0 stayed where the potentials put them, and those tagged 2 moved as one body. The undoped stacks' and crystalline oxides' values were calculated beforehand in the DFT code, with the same PAW files. A threshold shift is the vacuum step of a blank, which is the same stack with a layer of HfO₂, less this stack's.", "check_against_measurements": "This method missed its check: for six elements, differences between mean shifts were 0.32 V off, where 0.25 was allowed and predicting no change gives 0.44. That supports a large change's direction, and not its size. The other quantities are unchecked. Measured with Al alone, in other stacks: +40 mV for each 10¹⁴/cm² (Suarez-Segovia et al., IEEE Electron Device Letters), and +0.12 V for 0.56 nm of its oxide (Zheng et al., IEEE Transactions on Electron Devices, 2022). No measured shift was compared for Lu.", "limits": "There is no silicon channel, gate metal or fixed charge, and the layer was put at the interface by hand. The potentials have no explicit long-range electrostatics. PET-MAD's energies favour large dipoles more than r²SCAN's do, so it probably exaggerates differences between layers. The slab's free faces can set its gap. The melt's height is fixed by an assumed volume for each oxide, which the added thickness mostly repeats.", "note": "This is one small glass. Its step scatters from glass to glass by 0.6 to 1.2 V, depending on the layer, so only the mean of many is a prediction. A state's shares are as the DFT code divides it among the atoms, and another division would give other shares.", "zero_of_the_shifts": "The blank only adds HfO₂ to HfO₂, which should shift nothing, yet its vacuum step lies 0.26 ± 0.05 V from that of the stack with no layer, for an unknown cause. So the zero of these shifts is unsure by about that much, and those from the blank were mostly more negative than the measured ones. This layer's mean shift is negative from the blank and positive from the stack with no layer, so the calculation doesn't show which way it moves a threshold.", "threshold_shift_of_all_cells_V": {"mean": -0.135, "standard_error": 0.084, "cells": 128, "mean_from_the_stack_with_no_layer": 0.13}, "r2SCAN": {"vacuum_step_hafnia_less_silica_eV": -0.791, "slab_gap_eV": 4.096, "highest_filled_state_shares": {"O": 0.91, "Si": 0.0, "Hf": 0.01, "Lu": 0.07, "Al": 0.0}, "lowest_empty_state_shares": {"O": 0.4, "Si": 0.0, "Hf": 0.6, "Lu": 0.0, "Al": 0.0}, "threshold_shift_V": -0.236, "largest_force_left_eV_per_angstrom": 0.516, "dopants": {"Al": {"effective_coordination_number": 4.2, "oxygen_bond_angstrom": 1.783, "share_of_its_oxygens_on_Si": 0.31, "share_of_its_oxygens_on_Hf": 0.62}, "Lu": {"effective_coordination_number": 5.35, "oxygen_bond_angstrom": 2.225, "share_of_its_oxygens_on_Si": 0.3, "share_of_its_oxygens_on_Hf": 0.6}}, "Si_O_Si_bridges": 44, "oxygens_on_one_Si": 8, "O_O_bonds": 0}, "structure_from_the_learned_potentials": {"cell_angstrom": [10.5, 10.5, 28.0], "elements": "O Si O Si O O O O O O Si O Si O O O O Si O Si O O O Si O O Si O O O O Si Si Si O O Si O Si O O O O O O O Si Si Si O Si O Si Si O Si O O O O Si O Si Si O O O O O O Si O O Hf O O O O O O O Hf O O Hf O O Hf Hf Hf Hf O O O O O Hf O O O O O Hf O Hf Hf Hf O Hf O Hf Hf O O O Hf O Hf Hf O O O O Hf O O O O O O Hf O O Hf O O Hf O O Hf Hf O O O O O Lu Lu Lu Al Al O O O O O Lu O O O Al Al O O", "tags": "10001100010110110101101110011001111100011100111000100111100001000000010011211212221112221112221121211221212112211211211221221222211222112112221111111111111111111111", "positions_angstrom": [[1.133, 3.444, 9.988], [8.499, 0.38, 6.309], [6.005, 5.307, 7.901], [9.253, 5.872, 6.844], [7.583, 2.619, 12.093], [6.984, 3.836, 9.822], [2.183, 1.842, 8.089], [8.112, 10.235, 7.752], [0.698, 2.908, 6.169], [6.042, 9.022, 9.153], [9.8, 2.844, 7.016], [9.842, 6.76, 10.7], [1.004, 2.019, 9.189], [5.594, 0.103, 7.282], [2.837, 4.072, 11.913], [9.186, 0.534, 11.549], [1.512, 9.627, 7.758], [6.27, 8.163, 10.504], [10.091, 1.973, 8.353], [8.826, 7.407, 9.633], [4.404, 3.949, 9.725], [7.318, 10.379, 5.297], [7.159, 0.653, 9.827], [4.319, 3.627, 11.339], [7.082, 9.183, 11.607], [7.854, 5.862, 6.011], [1.434, 7.113, 5.994], [0.698, 0.05, 13.01], [2.803, 8.471, 9.74], [1.994, 0.681, 5.729], [9.397, 4.352, 7.382], [10.439, 0.173, 14.558], [0.23, 0.98, 11.757], [1.26, 3.781, 11.584], [3.776, 9.841, 12.034], [4.875, 7.652, 11.097], [5.011, 2.874, 6.094], [5.503, 6.865, 5.794], [4.252, 7.87, 5.801], [7.307, 6.999, 10.103], [3.216, 2.426, 16.823], [0.994, 0.844, 10.33], [9.069, 6.907, 8.107], [4.816, 9.271, 5.086], [8.943, 9.031, 9.847], [2.46, 7.759, 12.356], [7.143, 3.998, 11.457], [2.5, 8.381, 8.15], [2.096, 2.129, 6.485], [8.59, 2.023, 6.286], [3.424, 8.41, 11.257], [5.71, 4.23, 5.513], [5.738, 3.947, 8.777], [9.605, 5.957, 12.103], [8.238, 5.11, 11.914], [8.134, 10.165, 10.708], [0.442, 5.022, 12.197], [1.685, 7.072, 7.614], [0.053, 6.23, 5.876], [9.991, 10.393, 6.003], [1.025, 9.971, 6.228], [5.606, 4.444, 12.008], [6.66, 10.376, 8.464], [6.28, 5.552, 6.3], [3.852, 8.416, 7.268], [5.303, 1.534, 5.212], [3.381, 3.003, 6.06], [5.571, 2.79, 7.638], [1.128, 8.597, 5.4], [0.554, 2.478, 12.298], [5.718, 0.02, 5.659], [2.946, 6.941, 5.309], [2.594, 7.869, 15.386], [6.638, 8.917, 14.162], [6.338, 8.955, 21.095], [7.98, 4.998, 19.235], [0.946, 7.476, 18.746], [6.335, 3.708, 21.096], [7.099, 3.896, 14.703], [8.088, 3.382, 22.907], [8.088, 8.633, 22.908], [4.586, 4.822, 21.39], [1.425, 3.625, 15.356], [8.36, 7.409, 18.341], [9.903, 0.974, 18.739], [9.836, 8.956, 21.091], [1.094, 0.94, 22.854], [8.086, 10.071, 21.381], [0.755, 3.637, 17.287], [2.868, 1.149, 18.701], [5.996, 5.426, 14.855], [9.84, 0.981, 20.9], [4.588, 0.94, 22.854], [2.834, 3.709, 21.097], [6.44, 0.173, 17.214], [8.077, 10.262, 19.266], [4.588, 10.07, 21.382], [1.166, 10.34, 19.25], [1.085, 3.38, 22.914], [9.798, 9.925, 17.365], [1.004, 0.952, 15.473], [6.337, 6.232, 20.905], [2.836, 7.486, 22.486], [9.592, 2.367, 17.215], [2.836, 2.233, 22.482], [4.576, 3.918, 17.392], [9.837, 2.235, 22.482], [2.9, 10.347, 17.143], [7.91, 9.217, 17.521], [1.082, 8.633, 22.908], [1.087, 4.82, 21.389], [9.888, 6.216, 18.738], [0.258, 9.092, 14.894], [2.839, 0.986, 20.894], [4.204, 4.708, 15.235], [2.648, 6.332, 18.853], [4.583, 3.38, 22.91], [6.475, 6.362, 18.716], [4.646, 9.331, 17.322], [9.84, 3.705, 21.095], [8.08, 0.943, 22.852], [6.262, 7.063, 13.735], [1.093, 6.192, 22.858], [1.086, 10.072, 21.381], [8.169, 2.258, 19.219], [2.841, 6.236, 20.902], [2.835, 8.96, 21.1], [9.836, 6.232, 20.905], [8.089, 6.192, 22.86], [1.016, 4.934, 19.239], [6.332, 1.431, 18.832], [6.335, 0.982, 20.896], [4.588, 8.629, 22.908], [6.338, 7.484, 22.486], [6.07, 5.654, 16.883], [9.558, 4.75, 17.391], [9.837, 7.488, 22.484], [3.429, 7.856, 17.956], [4.619, 5.278, 19.098], [6.335, 2.234, 22.48], [8.089, 4.822, 21.387], [4.587, 6.189, 22.864], [1.154, 2.274, 18.684], [4.52, 2.497, 18.933], [8.951, 0.632, 14.459], [4.613, 10.422, 19.19], [2.24, 5.786, 15.269], [2.438, 9.256, 13.865], [7.418, 1.978, 13.988], [2.383, 2.043, 15.266], [8.273, 3.525, 17.959], [8.15, 8.424, 15.476], [6.102, 8.234, 18.222], [5.223, 8.984, 15.437], [6.032, 0.375, 13.566], [2.618, 5.075, 17.276], [1.304, 8.821, 17.09], [9.541, 6.875, 13.424], [6.524, 3.132, 17.499], [0.24, 6.793, 16.175], [4.468, 0.803, 12.808], [9.733, 7.612, 14.99], [4.518, 2.081, 11.664], [3.298, 1.054, 14.11]]}, "structure_after_r2SCAN": {"cell_angstrom": [10.5, 10.5, 28.0], "elements": "O Si O Si O O O O O O Si O Si O O O O Si O Si O O O Si O O Si O O O O Si Si Si O O Si O Si O O O O O O O Si Si Si O Si O Si Si O Si O O O O Si O Si Si O O O O O O Si O O Hf O O O O O O O Hf O O Hf O O Hf Hf Hf Hf O O O O O Hf O O O O O Hf O Hf Hf Hf O Hf O Hf Hf O O O Hf O Hf Hf O O O O Hf O O O O O O Hf O O Hf O O Hf O O Hf Hf O O O O O Lu Lu Lu Al Al O O O O O Lu O O O Al Al O O", "tags": "10001100010110110101101110011001111100011100111000100111100001000000010011211212221112221112221121211221212112211211211221221222211222112112221111111111111111111111", "positions_angstrom": [[1.147, 3.416, 9.969], [8.499, 0.38, 6.309], [6.005, 5.307, 7.901], [9.253, 5.872, 6.844], [7.419, 2.337, 12.158], [6.94, 3.639, 9.81], [2.183, 1.842, 8.089], [8.112, 10.235, 7.752], [0.698, 2.908, 6.169], [6.127, 8.943, 9.064], [9.8, 2.844, 7.016], [9.888, 6.595, 10.619], [1.008, 2.0, 9.158], [5.594, 0.103, 7.282], [2.846, 4.067, 11.931], [9.207, 0.645, 11.267], [1.512, 9.627, 7.758], [6.286, 8.065, 10.403], [10.091, 1.973, 8.353], [8.856, 7.348, 9.644], [4.393, 4.044, 9.709], [7.318, 10.379, 5.297], [7.074, 0.621, 9.839], [4.296, 3.564, 11.27], [6.994, 9.143, 11.561], [7.854, 5.862, 6.011], [1.434, 7.113, 5.994], [0.611, -0.228, 12.722], [2.733, 8.376, 9.734], [1.994, 0.681, 5.729], [9.397, 4.352, 7.382], [10.22, -0.052, 14.186], [0.269, 0.865, 11.595], [1.281, 3.68, 11.561], [3.848, 9.607, 11.9], [4.889, 7.459, 10.854], [5.011, 2.874, 6.094], [5.503, 6.865, 5.794], [4.252, 7.87, 5.801], [7.356, 6.908, 10.121], [2.726, 2.193, 16.292], [1.086, 0.773, 10.209], [9.069, 6.907, 8.107], [4.816, 9.271, 5.086], [8.924, 8.965, 9.914], [2.624, 7.409, 12.308], [7.164, 3.702, 11.443], [2.5, 8.381, 8.15], [2.096, 2.129, 6.485], [8.59, 2.023, 6.286], [3.46, 8.188, 11.18], [5.71, 4.23, 5.513], [5.738, 3.947, 8.777], [9.587, 5.753, 11.983], [8.351, 4.767, 11.701], [8.096, 10.155, 10.7], [0.499, 4.932, 12.215], [1.685, 7.072, 7.614], [0.053, 6.23, 5.876], [9.991, 10.393, 6.003], [1.025, 9.971, 6.228], [5.626, 4.284, 12.009], [6.66, 10.376, 8.464], [6.28, 5.552, 6.3], [3.852, 8.416, 7.268], [5.303, 1.534, 5.212], [3.381, 3.003, 6.06], [5.571, 2.79, 7.638], [1.128, 8.597, 5.4], [0.664, 2.321, 12.227], [5.718, 0.02, 5.659], [2.946, 6.941, 5.309], [1.961, 7.268, 15.085], [6.18, 8.871, 13.759], [5.989, 8.61, 20.402], [7.602, 4.637, 18.464], [0.688, 7.115, 18.355], [5.986, 3.363, 20.404], [7.351, 3.972, 14.353], [7.739, 3.037, 22.214], [7.739, 8.288, 22.215], [4.237, 4.477, 20.697], [1.172, 3.487, 14.663], [7.892, 7.179, 18.28], [9.516, 0.777, 18.06], [9.488, 8.611, 20.399], [0.745, 0.594, 22.162], [7.737, 9.726, 20.689], [0.484, 3.37, 16.627], [2.514, 0.843, 17.995], [5.874, 5.131, 14.246], [9.491, 0.636, 20.208], [4.239, 0.594, 22.161], [2.485, 3.364, 20.404], [6.153, -0.262, 16.518], [7.651, 10.031, 18.622], [4.239, 9.724, 20.69], [0.852, 10.02, 18.554], [0.736, 3.034, 22.222], [9.418, 9.751, 16.805], [0.604, 0.904, 15.085], [5.988, 5.887, 20.212], [2.487, 7.14, 21.794], [9.174, 2.112, 16.451], [2.487, 1.888, 21.789], [4.273, 3.605, 16.721], [9.488, 1.89, 21.79], [2.546, 10.013, 16.419], [7.639, 8.783, 17.039], [0.734, 8.288, 22.216], [0.738, 4.475, 20.696], [9.524, 5.988, 18.024], [0.041, 8.898, 14.58], [2.49, 0.641, 20.202], [4.121, 4.158, 14.55], [2.352, 5.979, 18.162], [4.234, 3.035, 22.218], [6.113, 6.018, 18.105], [4.313, 9.008, 16.732], [9.491, 3.36, 20.403], [7.731, 0.598, 22.159], [6.009, 6.932, 13.408], [0.744, 5.847, 22.166], [0.737, 9.727, 20.689], [7.819, 2.015, 18.499], [2.492, 5.89, 20.21], [2.486, 8.615, 20.407], [9.488, 5.886, 20.212], [7.74, 5.846, 22.167], [0.69, 4.594, 18.469], [6.046, 1.065, 18.111], [5.986, 0.637, 20.203], [4.239, 8.284, 22.215], [5.989, 7.138, 21.794], [5.691, 5.211, 16.306], [9.309, 4.482, 16.68], [9.488, 7.143, 21.791], [3.154, 7.612, 17.549], [4.273, 4.89, 18.472], [5.986, 1.889, 21.787], [7.74, 4.476, 20.694], [4.238, 5.844, 22.171], [0.755, 1.958, 18.028], [4.264, 2.137, 18.204], [8.725, 0.345, 13.955], [4.286, 10.1, 18.495], [2.292, 5.326, 14.291], [2.398, 8.934, 13.834], [7.292, 1.843, 14.196], [2.014, 1.869, 14.691], [7.934, 3.278, 17.19], [7.71, 8.395, 14.946], [5.801, 7.745, 17.177], [4.42, 8.811, 14.68], [5.803, 0.41, 13.475], [2.421, 4.8, 16.504], [0.866, 8.582, 16.828], [9.347, 6.675, 13.25], [6.254, 2.624, 16.574], [-0.84, 7.083, 16.27], [4.307, 0.701, 12.58], [9.295, 7.616, 14.67], [4.373, 1.993, 11.422], [2.987, 0.895, 13.681]]}, "run_times": ["melt and quench of 2 cells with the learned potential PET-MAD, 64 runs (164 atoms): 1,995 to 9,779 s each on 4 vCPUs (AMD EPYC, Intel Xeon).", "r²SCAN relaxation, 128 runs (164 atoms): 112 to 1,323 s each on 16 vCPUs (AMD EPYC, Intel Xeon).", "HSE06 single point, 4 runs (164 atoms): 465 to 847 s each on 16 vCPUs (AMD EPYC, Intel Xeon)."]}